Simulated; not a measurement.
{"formula": "PtAgZn2", "space_group": "Pmmm", "property": "optical response and colour of a metal", "method": {"name": "r²SCAN", "program": "dft", "known_error": "In our tests on 21 metals, its reflectance near 633 nm missed the measured one by 4 percentage points in the median, but by 19 to 28 in copper, TiN and AuAl₂, and in an earlier test by 38 in VN."}, "notes": ["The spectrum is that of independent particles, without local fields or spin–orbit coupling. The free electrons' damping isn't calculated, but taken as 0.1 eV. The transitions between bands are smeared by 0.1 eV, and their lifetimes, which would smooth peaks and dips, are left out.", "A reflectance is a flat surface's at normal incidence, and the colour is that of its mirror reflection in daylight. They and ε are means over polarisations. The film is free-standing and has that mean ε, and the sunlight is AM1.5G. The sphere is far smaller than the wavelength, and a value for a range is a mean over photon energy.", "r²SCAN puts the filled d bands of Ag too high, so any transitions from them begin too low, in a true metal by some tenths of an eV.", "The lowest plasmon is taken as the first energy at which ε₁ rises through zero with an ε₂ under 2, or under 5 if that zero is sharp."], "caution": "The crystal's structure or ground state is in some doubt; see the notes after the results.", "structure": {"cell": {"a": 2.843, "b": 3.552, "c": 5.892}, "sites": [["Pt", "1a", 0, 0, 0], ["Ag", "1c", 0, 0, 0.5], ["Zn", "2t", 0.5, 0.5, 0.234]], "relaxed_in": "r²SCAN", "starting_structure": "a calculated one from the Alexandria database"}, "values": {"unscreened_plasma_energy_of_free_electrons_eV": 7.8, "least_unscreened_plasma_energy_over_polarisations_eV": 6.94, "polarisation_of_plasmon_and_onset": "along b", "lowest_plasmon_eV": null, "interband_onset_eV": null, "reflectance_percent": {"450 nm": 47, "550 nm": 62, "633 nm": 73, "650 nm": 75}, "permittivity_at_633_nm": {"ε1": -11, "ε2": 5.6}, "interband_ε2": {"0.5 eV": 41, "0.75 eV": 24, "1 eV": 25, "1.25 eV": 15, "1.5 eV": 8.3, "2 eV": 4.8, "3 eV": 7.8, "5 eV": 6.9}, "plasmonic_quality_−ε1/ε2_at_633_nm": 2.0, "colour_CIELAB": {"L*": 83, "a*": 5, "b*": 15, "C*": 16}, "sunlight_absorbed_by_an_opaque_piece_percent": 26, "daylight_through_a_10_nm_film_percent": 50, "width_of_hyperbolic_range_eV": 0.0, "absorption_of_a_small_sphere_in_water_um2_per_um3": {"400 to 700 nm": 27, "700 to 1350 nm": 3.3}, "mean_interband_ε2_from_800_to_2500_nm": 21}, "ground_state": {"method": "r²SCAN", "program": "dft", "energy_above_hull_meV_per_atom": 54, "magnetic_order": "none"}, "notes_on_the_results": {"notes": ["The free electrons' plasma energy is 7.80 eV (6.9 along a, 8.6 along b and 7.8 along c). The plasmon is given for light polarised along b, where the crystal conducts best. That polarisation's ε₁ first rises through zero at 9.10 eV, but with an ε₂ of 2.8 that is too damped to count as a plasmon. With such a loss a zero counts only if its width is under a fifth of its energy, and this one's width is 6.92 eV. That polarisation has no plasmon up to 24 eV.", "Up to 8 eV, the mean ε₂ of the transitions between bands has a local peak of 8.5 at 2.7 eV. For light polarised along b, the ε₂ of the transitions between bands is already over 1 at 0.3 eV, the lowest energy that is looked at, so no onset is given.", "At 633 nm, by axis, ε is −2.2 + 7.1i along a, −19 + 6.0i along b and −12 + 3.7i along c. Depending on the polarisation, it reflects 45% along a, 88% along b and 85% along c, a contrast of 43 points.", "The absorption of a small sphere of it in water has no strong, clear peak between 0.5 and 5 eV, but rises to 70 μm² per μm³ by 5 eV. The sphere's plasmon needs ε₁ near −3.5 and a small ε₂.", "From 2.86 eV to 4.35 eV, ε₁ is negative for one polarisation and positive for another, and that is the widest of several such stretches. But to count as hyperbolic it has to be larger in size than ε₂ in both, and no such range is 0.05 eV wide. Within that stretch it comes nearest at 3.84 eV, where ε is 2.0 + 9.7i along a, −2.7 + 6.9i along b and 0.57 + 8.0i along c.", "The remaining notes are on the crystal's structure and ground state.", "Another structure of this formula, one built by analogy in space group Fm-3m, lies 16 meV per atom below the crystal."]}, "run_times": {"this_property": ["r²SCAN single point with independent-particle optics (4 atoms, 960 k-points, 480-point k-mesh for the optics, 56 bands, k·p interpolation between the k-points): 34 s on 4 vCPUs (AMD EPYC)."]}}